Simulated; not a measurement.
{"material": "amorphous Hf₀.₈Be₀.₂O₁.₈ on 4H-SiC", "family": "amorphous insulators on GaN and silicon carbide", "design": {"channel": "4H-SiC", "host": "Hf", "guest": "Be", "share": 0.2, "nitrogen": 0}, "what": "one periodic stack of amorphous Hf₀.₈Be₀.₂O₁.₈ and 4H-SiC(0001), with two interfaces", "formula": "Be7Hf28C120H24O75Si120", "method": "Quenched from the melt with the learned potential PET-MAD, and partly relaxed in r²SCAN with the channel's inner planes held. The barriers use this stack's line-up, HSE06 edges for the channel, and dielectric-dependent PBE0 edges for the vibrating glass. The channel is two mirrored halves, whose backs are capped with hydrogen and face each other across a gap.", "check_against_measurements": {"summary": "Barriers for holes were compared with 18 photoemission values from three groups, mostly of simple oxides on GaN. A change of insulator within one group's values was 0.63 eV off, against 1.03 eV for predicting no change, but among the metal oxides alone it was hardly better than predicting no change. Barriers for electrons failed the same check (1.6 eV off, no better than no change), and oxynitrides, the interface's own dipole and the other properties are unchecked.", "properties": {"barrier for holes": {"bar": "missed, with an error in a change of 0.63 eV, where 0.5 was allowed and predicting no change gives 1.03", "least_change_taken_as_resolved": "0.65 eV"}}, "failed": {"barrier for electrons": "an error in a change of 1.63 eV, against a bar of 0.50 and 1.60 for predicting no change"}}, "caveats": ["The hybrid's gaps of these glasses can miss those of real films by about 2 eV either way. Silica's is 9.9 eV against a measured 8.9 (Afanas'ev and Stesmans, 2000), and MgO's barriers on GaN are 2.3 eV for holes and 0.1 for electrons, against a measured 1.2 and 2.8 (Supardan and colleagues, 2019)."], "caution": "Some of these results are doubtful; see the notes after them.", "against_photoemission": "This very pair wasn't compared. In the check's HfO₂ on 4H-SiC, the insulator's conduction edge over the channel's valence edge is 0.23 eV above one group's measured value, and the barrier for holes is 0.57 eV above one group's measured value. This design may miss by another amount.", "quench_ps": 13.8, "barriers_ev": {"electrons": 0.856, "holes": 2.269}, "r2scan_gap_at_one_k_point_ev": 2.504, "largest_force_left_ev_angstrom": 0.063, "structure_from_learned_potential": {"lattice_angstrom": [[9.228, 5.328, 0.0], [-9.228, 5.328, 0.0], [0.0, 0.0, 43.441]], "sites_fractional": [["Si", 0.0003, 0.502, 0.6304], ["Si", 0.1727, 0.8345, 0.6302], ["Si", 0.0, 0.0018, 0.6324], ["Si", 0.1661, 0.3313, 0.6293], ["Si", 0.3331, 0.665, 0.629], ["Si", 0.3348, 0.1697, 0.6293], ["Si", 0.5012, 0.4984, 0.6304], ["Si", 0.6662, 0.8324, 0.6325], ["Si", 0.5019, 1.0, 0.6302], ["Si", 0.6688, 0.3346, 0.6299], ["Si", 0.8386, 0.6702, 0.6326], ["Si", 0.8378, 0.1712, 0.6324], ["C", 0.1674, 0.6658, 0.6156], ["C", 0.3362, 0.002, 0.616], ["C", 0.1648, 0.1648, 0.6159], ["C", 0.3346, 0.4987, 0.616], ["C", 0.5012, 0.8319, 0.6163], ["C", 0.5037, 0.3354, 0.6153], ["C", 0.6697, 0.6674, 0.6179], ["C", 0.8326, 0.0009, 0.6179], ["C", 0.6701, 0.168, 0.617], ["C", 0.8345, 0.5032, 0.6166], ["C", 0.0031, 0.8358, 0.6177], ["C", 0.0009, 0.3353, 0.6162], ["Si", 0.1666, 0.6663, 0.5725], ["Si", 0.3337, 0.0003, 0.5727], ["Si", 0.1657, 0.1657, 0.5727], ["Si", 0.3336, 0.4996, 0.5726], ["Si", 0.5006, 0.8331, 0.5728], ["Si", 0.5009, 0.3339, 0.5724], ["Si", 0.6676, 0.6669, 0.5735], ["Si", 0.833, 0.0003, 0.5737], ["Si", 0.6675, 0.1668, 0.5731], ["Si", 0.8333, 0.501, 0.573], ["Si", 0.0003, 0.8339, 0.5735], ["Si", 0.9997, 0.3334, 0.5728], ["C", 0.1667, 0.5, 0.5585], ["C", 0.3333, 0.8333, 0.5585], ["C", 0.1667, 1.0, 0.5585], ["C", 0.3333, 0.3333, 0.5585], ["C", 0.5, 0.6667, 0.5585], ["C", 0.5, 0.1667, 0.5585], ["C", 0.6667, 0.5, 0.5585], ["C", 0.8333, 0.8333, 0.5585], ["C", 0.6667, 1.0, 0.5585], ["C", 0.8333, 0.3333, 0.5585], ["C", 0.0, 0.6667, 0.5585], ["C", 0.0, 0.1667, 0.5585], ["Si", 0.1667, 0.5, 0.5149], ["Si", 0.3333, 0.8333, 0.5149], ["Si", 0.1667, 1.0, 0.5149], ["Si", 0.3333, 0.3333, 0.5149], ["Si", 0.5, 0.6667, 0.5149], ["Si", 0.5, 0.1667, 0.5149], ["Si", 0.6667, 0.5, 0.5149], ["Si", 0.8333, 0.8333, 0.5149], ["Si", 0.6667, 1.0, 0.5149], ["Si", 0.8333, 0.3333, 0.5149], ["Si", 0.0, 0.6667, 0.5149], ["Si", 0.0, 0.1667, 0.5149], ["C", 0.1667, 0.6667, 0.5004], ["C", 0.3333, 0.0, 0.5004], ["C", 0.1667, 0.1667, 0.5004], ["C", 0.3333, 0.5, 0.5004], ["C", 0.5, 0.8333, 0.5004], ["C", 0.5, 0.3333, 0.5004], ["C", 0.6667, 0.6667, 0.5004], ["C", 0.8333, 0.0, 0.5004], ["C", 0.6667, 0.1667, 0.5004], ["C", 0.8333, 0.5, 0.5004], ["C", 0.0, 0.8333, 0.5004], ["C", 0.0, 0.3333, 0.5004], ["Si", 0.1667, 0.6667, 0.4569], ["Si", 0.3333, 0.0, 0.4569], ["Si", 0.1667, 0.1667, 0.4569], ["Si", 0.3333, 0.5, 0.4569], ["Si", 0.5, 0.8333, 0.4569], ["Si", 0.5, 0.3333, 0.4569], ["Si", 0.6667, 0.6667, 0.4569], ["Si", 0.8333, 0.0, 0.4569], ["Si", 0.6667, 0.1667, 0.4569], ["Si", 0.8333, 0.5, 0.4569], ["Si", 0.0, 0.8333, 0.4569], ["Si", 0.0, 0.3333, 0.4569], ["C", 1.0, 0.5, 0.4426], ["C", 0.1667, 0.8333, 0.4426], ["C", 0.0, 0.0, 0.4426], ["C", 0.1667, 0.3333, 0.4426], ["C", 0.3333, 0.6667, 0.4426], ["C", 0.3333, 0.1667, 0.4426], ["C", 0.5, 0.5, 0.4426], ["C", 0.6667, 0.8333, 0.4426], ["C", 0.5, 1.0, 0.4426], ["C", 0.6667, 0.3333, 0.4426], ["C", 0.8333, 0.6667, 0.4426], ["C", 0.8333, 0.1667, 0.4426], ["Si", 1.0, 0.5, 0.399], ["Si", 0.1667, 0.8333, 0.399], ["Si", 0.0, 0.0, 0.399], ["Si", 0.1667, 0.3333, 0.399], ["Si", 0.3333, 0.6667, 0.399], ["Si", 0.3333, 0.1667, 0.399], ["Si", 0.5, 0.5, 0.399], ["Si", 0.6667, 0.8333, 0.399], ["Si", 0.5, 1.0, 0.399], ["Si", 0.6667, 0.3333, 0.399], ["Si", 0.8333, 0.6667, 0.399], ["Si", 0.8333, 0.1667, 0.399], ["C", 0.1667, 0.6667, 0.3845], ["C", 0.3333, 0.0, 0.3845], ["C", 0.1667, 0.1667, 0.3845], ["C", 0.3333, 0.5, 0.3845], ["C", 0.5, 0.8333, 0.3845], ["C", 0.5, 0.3333, 0.3845], ["C", 0.6667, 0.6667, 0.3845], ["C", 0.8333, 0.0, 0.3845], ["C", 0.6667, 0.1667, 0.3845], ["C", 0.8333, 0.5, 0.3845], ["C", 0.0, 0.8333, 0.3845], ["C", 0.0, 0.3333, 0.3845], ["H", 0.1667, 0.6667, 0.3598], ["H", 0.3333, 0.0, 0.3598], ["H", 0.1667, 0.1667, 0.3598], ["H", 0.3333, 0.5, 0.3598], ["H", 0.5, 0.8333, 0.3598], ["H", 0.5, 0.3333, 0.3598], ["H", 0.6667, 0.6667, 0.3598], ["H", 0.8333, 0.0, 0.3598], ["H", 0.6667, 0.1667, 0.3598], ["H", 0.8333, 0.5, 0.3598], ["H", 0.0, 0.8333, 0.3598], ["H", 0.0, 0.3333, 0.3598], ["Si", 0.9995, 0.5074, 0.9983], ["Si", 0.169, 0.8378, 0.0001], ["Si", 0.9995, 0.0014, 0.9988], ["Si", 0.1631, 0.3316, 0.9985], ["Si", 0.3308, 0.6655, 1.0], ["Si", 0.3323, 0.1659, 0.9988], ["Si", 0.4959, 0.5004, 0.9997], ["Si", 0.6607, 0.8319, 0.0002], ["Si", 0.499, 0.9991, 0.0001], ["Si", 0.6661, 0.3332, 0.0004], ["Si", 0.8292, 0.6656, 0.0003], ["Si", 0.831, 0.1662, 0.9985], ["C", 0.1664, 0.6697, 0.014], ["C", 0.3338, 0.0013, 0.0145], ["C", 0.1655, 0.1665, 0.0139], ["C", 0.3294, 0.4974, 0.0141], ["C", 0.4973, 0.8328, 0.0152], ["C", 0.498, 0.3339, 0.0137], ["C", 0.6639, 0.6669, 0.0142], ["C", 0.831, 0.9995, 0.0133], ["C", 0.6665, 0.1664, 0.014], ["C", 0.832, 0.5013, 0.0146], ["C", 0.9984, 0.8333, 0.0133], ["C", 0.9969, 0.3356, 0.0124], ["Si", 0.1667, 0.6673, 0.0577], ["Si", 0.3334, 0.0001, 0.0579], ["Si", 0.1667, 0.1668, 0.0574], ["Si", 0.3325, 0.499, 0.0576], ["Si", 0.4995, 0.8333, 0.0581], ["Si", 0.4992, 0.3334, 0.0575], ["Si", 0.6661, 0.6666, 0.0579], ["Si", 0.833, 0.0002, 0.0575], ["Si", 0.6671, 0.1666, 0.0577], ["Si", 0.8334, 0.5003, 0.0579], ["Si", 0.9998, 0.8334, 0.0576], ["Si", 0.9992, 0.3338, 0.057], ["C", 0.1667, 0.5, 0.0723], ["C", 0.3333, 0.8333, 0.0723], ["C", 0.1667, 1.0, 0.0723], ["C", 0.3333, 0.3333, 0.0723], ["C", 0.5, 0.6667, 0.0723], ["C", 0.5, 0.1667, 0.0723], ["C", 0.6667, 0.5, 0.0723], ["C", 0.8333, 0.8333, 0.0723], ["C", 0.6667, 1.0, 0.0723], ["C", 0.8333, 0.3333, 0.0723], ["C", 0.0, 0.6667, 0.0723], ["C", 0.0, 0.1667, 0.0723], ["Si", 0.1667, 0.5, 0.1159], ["Si", 0.3333, 0.8333, 0.1159], ["Si", 0.1667, 1.0, 0.1159], ["Si", 0.3333, 0.3333, 0.1159], ["Si", 0.5, 0.6667, 0.1159], ["Si", 0.5, 0.1667, 0.1159], ["Si", 0.6667, 0.5, 0.1159], ["Si", 0.8333, 0.8333, 0.1159], ["Si", 0.6667, 1.0, 0.1159], ["Si", 0.8333, 0.3333, 0.1159], ["Si", 0.0, 0.6667, 0.1159], ["Si", 0.0, 0.1667, 0.1159], ["C", 0.1667, 0.6667, 0.1304], ["C", 0.3333, 0.0, 0.1304], ["C", 0.1667, 0.1667, 0.1304], ["C", 0.3333, 0.5, 0.1304], ["C", 0.5, 0.8333, 0.1304], ["C", 0.5, 0.3333, 0.1304], ["C", 0.6667, 0.6667, 0.1304], ["C", 0.8333, 0.0, 0.1304], ["C", 0.6667, 0.1667, 0.1304], ["C", 0.8333, 0.5, 0.1304], ["C", 0.0, 0.8333, 0.1304], ["C", 0.0, 0.3333, 0.1304], ["Si", 0.1667, 0.6667, 0.1739], ["Si", 0.3333, 0.0, 0.1739], ["Si", 0.1667, 0.1667, 0.1739], ["Si", 0.3333, 0.5, 0.1739], ["Si", 0.5, 0.8333, 0.1739], ["Si", 0.5, 0.3333, 0.1739], ["Si", 0.6667, 0.6667, 0.1739], ["Si", 0.8333, 0.0, 0.1739], ["Si", 0.6667, 0.1667, 0.1739], ["Si", 0.8333, 0.5, 0.1739], ["Si", 0.0, 0.8333, 0.1739], ["Si", 0.0, 0.3333, 0.1739], ["C", 1.0, 0.5, 0.1882], ["C", 0.1667, 0.8333, 0.1882], ["C", 0.0, 0.0, 0.1882], ["C", 0.1667, 0.3333, 0.1882], ["C", 0.3333, 0.6667, 0.1882], ["C", 0.3333, 0.1667, 0.1882], ["C", 0.5, 0.5, 0.1882], ["C", 0.6667, 0.8333, 0.1882], ["C", 0.5, 1.0, 0.1882], ["C", 0.6667, 0.3333, 0.1882], ["C", 0.8333, 0.6667, 0.1882], ["C", 0.8333, 0.1667, 0.1882], ["Si", 1.0, 0.5, 0.2318], ["Si", 0.1667, 0.8333, 0.2318], ["Si", 0.0, 0.0, 0.2318], ["Si", 0.1667, 0.3333, 0.2318], ["Si", 0.3333, 0.6667, 0.2318], ["Si", 0.3333, 0.1667, 0.2318], ["Si", 0.5, 0.5, 0.2318], ["Si", 0.6667, 0.8333, 0.2318], ["Si", 0.5, 1.0, 0.2318], ["Si", 0.6667, 0.3333, 0.2318], ["Si", 0.8333, 0.6667, 0.2318], ["Si", 0.8333, 0.1667, 0.2318], ["C", 0.1667, 0.6667, 0.2464], ["C", 0.3333, 0.0, 0.2464], ["C", 0.1667, 0.1667, 0.2464], ["C", 0.3333, 0.5, 0.2464], ["C", 0.5, 0.8333, 0.2464], ["C", 0.5, 0.3333, 0.2464], ["C", 0.6667, 0.6667, 0.2464], ["C", 0.8333, 0.0, 0.2464], ["C", 0.6667, 0.1667, 0.2464], ["C", 0.8333, 0.5, 0.2464], ["C", 0.0, 0.8333, 0.2464], ["C", 0.0, 0.3333, 0.2464], ["H", 0.1667, 0.6667, 0.271], ["H", 0.3333, 0.0, 0.271], ["H", 0.1667, 0.1667, 0.271], ["H", 0.3333, 0.5, 0.271], ["H", 0.5, 0.8333, 0.271], ["H", 0.5, 0.3333, 0.271], ["H", 0.6667, 0.6667, 0.271], ["H", 0.8333, 0.0, 0.271], ["H", 0.6667, 0.1667, 0.271], ["H", 0.8333, 0.5, 0.271], ["H", 0.0, 0.8333, 0.271], ["H", 0.0, 0.3333, 0.271], ["O", 0.8466, 0.5289, 0.9078], ["O", 0.2996, 0.0011, 0.9079], ["O", 0.5363, 0.3085, 0.9049], ["Be", 0.8254, 0.682, 0.7599], ["Hf", 0.3825, 0.2984, 0.8136], ["Hf", 0.8365, 0.3481, 0.7016], ["O", 0.4199, 0.4078, 0.7258], ["O", 0.8843, 0.2252, 0.73], ["Hf", 0.983, 0.4674, 0.8835], ["Be", 0.5302, 0.8879, 0.7619], ["Hf", 0.7854, 0.7942, 0.7032], ["O", 0.168, 0.2437, 0.8364], ["O", 0.339, 0.6618, 0.9631], ["O", 0.167, 0.1763, 0.9013], ["O", 0.4911, 0.4879, 0.6687], ["O", 0.1961, 0.9699, 0.7802], ["O", 0.8207, 0.6567, 0.9614], ["O", 0.3314, 0.6574, 0.6675], ["O", 0.7984, 0.6491, 0.85], ["Hf", 0.3656, 0.0116, 0.7517], ["Hf", 0.3501, 0.8299, 0.8945], ["O", 0.2997, 0.3582, 0.7778], ["O", 0.9878, 0.5068, 0.6681], ["Be", 0.2528, 0.3023, 0.7441], ["Be", 0.4729, 0.1397, 0.9061], ["Hf", 0.015, 0.1687, 0.7025], ["O", 0.8589, 0.1951, 0.6705], ["O", 0.6354, 0.8215, 0.962], ["O", 0.9731, 0.5192, 0.8381], ["O", 0.8144, 0.9867, 0.9088], ["O", 0.6533, 0.609, 0.9001], ["O", 0.9582, 0.9847, 0.8528], ["Hf", 0.0234, 0.9714, 0.7611], ["Hf", 0.7156, 0.2111, 0.8341], ["Hf", 0.6484, 0.9883, 0.9327], ["O", 0.0794, 0.4305, 0.784], ["O", 0.1548, 0.1385, 0.7319], ["O", 0.5319, 0.9643, 0.7325], ["Hf", 0.0434, 0.6986, 0.7013], ["Be", 0.4787, 0.7018, 0.9471], ["O", 0.5075, 0.9997, 0.9625], ["O", 0.0001, 0.0083, 0.9612], ["O", 0.172, 0.8555, 0.961], ["O", 0.1849, 0.8209, 0.6672], ["O", 0.6729, 0.35, 0.7276], ["Hf", 0.4985, 0.308, 0.6969], ["O", 0.987, 0.8436, 0.9023], ["O", 0.1399, 0.6759, 0.903], ["O", 0.7665, 0.3248, 0.8726], ["Hf", 0.1735, 0.5661, 0.8173], ["O", 0.0049, 0.5423, 0.9615], ["O", 0.4199, 0.8998, 0.7841], ["O", 0.191, 0.5081, 0.8615], ["O", 0.6157, 0.338, 0.8269], ["Hf", 0.2332, 0.3547, 0.8738], ["O", 0.3453, 0.1927, 0.6657], ["Hf", 0.9281, 0.2408, 0.7771], ["O", 0.6827, 0.6584, 0.7387], ["O", 0.8865, 0.1867, 0.8266], ["O", 0.8556, 0.6857, 0.6717], ["O", 0.3305, 0.15, 0.9615], ["Hf", 0.6437, 0.477, 0.937], ["O", 0.5432, 0.042, 0.9002], ["O", 0.5628, 0.4849, 0.79], ["Hf", 0.4815, 0.5826, 0.7652], ["O", 0.4079, 0.12, 0.7148], ["O", 0.8889, 0.7997, 0.7872], ["O", 0.6635, 0.8199, 0.6706], ["Hf", 0.0002, 0.6934, 0.934], ["Hf", 0.5273, 0.823, 0.8211], ["O", 0.1489, 0.7228, 0.8001], ["O", 0.381, 0.619, 0.8048], ["O", 0.165, 0.3681, 0.7234], ["O", 0.4506, 0.1932, 0.78], ["Hf", 0.6524, 0.4508, 0.8684], ["O", 0.9705, 0.5201, 0.7239], ["O", 0.4373, 0.4144, 0.8555], ["O", 0.8437, 0.5586, 0.7777], ["O", 0.7443, 0.2449, 0.7863], ["O", 0.8257, 0.1481, 0.9592], ["O", 0.2389, 0.8176, 0.7241], ["O", 0.5432, 0.022, 0.8321], ["O", 0.6022, 0.812, 0.7778], ["Hf", 0.1346, 0.0026, 0.874], ["O", 0.3155, 0.1063, 0.8411], ["O", 0.5059, 0.5147, 0.9613], ["O", 0.4862, 0.7803, 0.9145], ["O", 0.4172, 0.6669, 0.7245], ["Be", 0.9912, 0.1162, 0.8287], ["O", 0.9891, 0.0071, 0.6703], ["Hf", 0.0094, 0.1622, 0.9326], ["Hf", 0.2993, 0.93, 0.8196], ["Hf", 0.7906, 0.8137, 0.881], ["O", 0.029, 0.3183, 0.8995], ["O", 0.6694, 0.3402, 0.963], ["Hf", 0.6606, 0.3713, 0.7742], ["O", 0.1123, 0.8417, 0.8452], ["O", 0.5011, 0.9863, 0.6673], ["O", 0.9947, 0.1001, 0.7894], ["O", 0.3404, 0.79, 0.8488], ["O", 0.1449, 0.3151, 0.9611], ["O", 0.9538, 0.7829, 0.7295], ["O", 0.6725, 0.3366, 0.6684], ["Be", 0.2668, 0.0086, 0.9446], ["Hf", 0.4054, 0.836, 0.6991], ["O", 0.1646, 0.3293, 0.6672], ["Hf", 0.9472, 0.6862, 0.817], ["Hf", 0.3269, 0.4932, 0.6958], ["O", 0.6492, 0.8146, 0.8516], ["O", 0.875, 0.977, 0.7266]]}, "structure_after_r2scan": {"lattice_angstrom": [[9.228, 5.328, 0.0], [-9.228, 5.328, 0.0], [0.0, 0.0, 43.441]], "sites_fractional": [["Si", 0.0002, 0.5015, 0.6306], ["Si", 0.1733, 0.834, 0.6306], ["Si", 0.0, 0.0011, 0.6327], ["Si", 0.1661, 0.3309, 0.6295], ["Si", 0.333, 0.6646, 0.6292], ["Si", 0.3344, 0.1687, 0.6297], ["Si", 0.5013, 0.4979, 0.6306], ["Si", 0.6662, 0.832, 0.6326], ["Si", 0.5021, 0.9998, 0.6304], ["Si", 0.6685, 0.3338, 0.63], ["Si", 0.8386, 0.6697, 0.6327], ["Si", 0.8378, 0.1707, 0.6325], ["C", 0.1674, 0.6654, 0.6158], ["C", 0.3362, 0.0016, 0.6162], ["C", 0.165, 0.1646, 0.6161], ["C", 0.3347, 0.4985, 0.6163], ["C", 0.5011, 0.8317, 0.6165], ["C", 0.5031, 0.3345, 0.6156], ["C", 0.6697, 0.667, 0.618], ["C", 0.8327, 0.0004, 0.6181], ["C", 0.67, 0.1675, 0.6171], ["C", 0.8343, 0.5024, 0.6168], ["C", 0.0037, 0.8354, 0.618], ["C", 0.0013, 0.3351, 0.6164], ["Si", 0.1665, 0.6661, 0.5726], ["Si", 0.3336, 0.0002, 0.5729], ["Si", 0.1656, 0.1655, 0.5729], ["Si", 0.3335, 0.4995, 0.5727], ["Si", 0.5005, 0.833, 0.573], ["Si", 0.5008, 0.3337, 0.5726], ["Si", 0.6675, 0.6667, 0.5736], ["Si", 0.8329, 0.0002, 0.5738], ["Si", 0.6675, 0.1666, 0.5732], ["Si", 0.8333, 0.5009, 0.5731], ["Si", 0.0006, 0.8339, 0.5736], ["Si", 0.9999, 0.3335, 0.5729], ["C", 0.1667, 0.5, 0.5585], ["C", 0.3333, 0.8333, 0.5585], ["C", 0.1667, 1.0, 0.5585], ["C", 0.3333, 0.3333, 0.5585], ["C", 0.5, 0.6667, 0.5585], ["C", 0.5, 0.1667, 0.5585], ["C", 0.6667, 0.5, 0.5585], ["C", 0.8333, 0.8333, 0.5585], ["C", 0.6667, 1.0, 0.5585], ["C", 0.8333, 0.3333, 0.5585], ["C", 0.0, 0.6667, 0.5585], ["C", 0.0, 0.1667, 0.5585], ["Si", 0.1667, 0.5, 0.5149], ["Si", 0.3333, 0.8333, 0.5149], ["Si", 0.1667, 1.0, 0.5149], ["Si", 0.3333, 0.3333, 0.5149], ["Si", 0.5, 0.6667, 0.5149], ["Si", 0.5, 0.1667, 0.5149], ["Si", 0.6667, 0.5, 0.5149], ["Si", 0.8333, 0.8333, 0.5149], ["Si", 0.6667, 1.0, 0.5149], ["Si", 0.8333, 0.3333, 0.5149], ["Si", 0.0, 0.6667, 0.5149], ["Si", 0.0, 0.1667, 0.5149], ["C", 0.1667, 0.6667, 0.5004], ["C", 0.3333, 0.0, 0.5004], ["C", 0.1667, 0.1667, 0.5004], ["C", 0.3333, 0.5, 0.5004], ["C", 0.5, 0.8333, 0.5004], ["C", 0.5, 0.3333, 0.5004], ["C", 0.6667, 0.6667, 0.5004], ["C", 0.8333, 0.0, 0.5004], ["C", 0.6667, 0.1667, 0.5004], ["C", 0.8333, 0.5, 0.5004], ["C", 0.0, 0.8333, 0.5004], ["C", 0.0, 0.3333, 0.5004], ["Si", 0.1667, 0.6667, 0.4569], ["Si", 0.3333, 0.0, 0.4569], ["Si", 0.1667, 0.1667, 0.4569], ["Si", 0.3333, 0.5, 0.4569], ["Si", 0.5, 0.8333, 0.4569], ["Si", 0.5, 0.3333, 0.4569], ["Si", 0.6667, 0.6667, 0.4569], ["Si", 0.8333, 0.0, 0.4569], ["Si", 0.6667, 0.1667, 0.4569], ["Si", 0.8333, 0.5, 0.4569], ["Si", 0.0, 0.8333, 0.4569], ["Si", 0.0, 0.3333, 0.4569], ["C", 1.0, 0.5, 0.4426], ["C", 0.1667, 0.8333, 0.4426], ["C", 0.0, 0.0, 0.4426], ["C", 0.1667, 0.3333, 0.4426], ["C", 0.3333, 0.6667, 0.4426], ["C", 0.3333, 0.1667, 0.4426], ["C", 0.5, 0.5, 0.4426], ["C", 0.6667, 0.8333, 0.4426], ["C", 0.5, 1.0, 0.4426], ["C", 0.6667, 0.3333, 0.4426], ["C", 0.8333, 0.6667, 0.4426], ["C", 0.8333, 0.1667, 0.4426], ["Si", 1.0, 0.5, 0.399], ["Si", 0.1667, 0.8333, 0.399], ["Si", 0.0, 0.0, 0.399], ["Si", 0.1667, 0.3333, 0.399], ["Si", 0.3333, 0.6667, 0.399], ["Si", 0.3333, 0.1667, 0.399], ["Si", 0.5, 0.5, 0.399], ["Si", 0.6667, 0.8333, 0.399], ["Si", 0.5, 1.0, 0.399], ["Si", 0.6667, 0.3333, 0.399], ["Si", 0.8333, 0.6667, 0.399], ["Si", 0.8333, 0.1667, 0.399], ["C", 0.1667, 0.6667, 0.3845], ["C", 0.3333, 0.0, 0.3845], ["C", 0.1667, 0.1667, 0.3845], ["C", 0.3333, 0.5, 0.3845], ["C", 0.5, 0.8333, 0.3845], ["C", 0.5, 0.3333, 0.3845], ["C", 0.6667, 0.6667, 0.3845], ["C", 0.8333, 0.0, 0.3845], ["C", 0.6667, 0.1667, 0.3845], ["C", 0.8333, 0.5, 0.3845], ["C", 0.0, 0.8333, 0.3845], ["C", 0.0, 0.3333, 0.3845], ["H", 0.1667, 0.6667, 0.3598], ["H", 0.3333, 0.0, 0.3598], ["H", 0.1667, 0.1667, 0.3598], ["H", 0.3333, 0.5, 0.3598], ["H", 0.5, 0.8333, 0.3598], ["H", 0.5, 0.3333, 0.3598], ["H", 0.6667, 0.6667, 0.3598], ["H", 0.8333, 0.0, 0.3598], ["H", 0.6667, 0.1667, 0.3598], ["H", 0.8333, 0.5, 0.3598], ["H", 0.0, 0.8333, 0.3598], ["H", 0.0, 0.3333, 0.3598], ["Si", 0.9994, 0.5069, 0.9987], ["Si", 0.1686, 0.8367, 0.0005], ["Si", 0.9991, 0.0003, 0.9992], ["Si", 0.1627, 0.3305, 0.9989], ["Si", 0.3305, 0.6639, 0.0003], ["Si", 0.3319, 0.1648, 0.9992], ["Si", 0.4961, 0.4978, 0.0002], ["Si", 0.6598, 0.8308, 0.0003], ["Si", 0.4986, 0.9984, 0.0005], ["Si", 0.6658, 0.3323, 0.0008], ["Si", 0.829, 0.6647, 0.0004], ["Si", 0.8307, 0.1654, 0.9989], ["C", 0.1666, 0.6689, 0.0143], ["C", 0.3335, 0.0003, 0.0148], ["C", 0.1654, 0.1658, 0.0141], ["C", 0.3294, 0.4962, 0.0142], ["C", 0.4967, 0.8319, 0.0153], ["C", 0.4978, 0.3319, 0.0142], ["C", 0.6638, 0.6663, 0.0142], ["C", 0.8305, 0.9984, 0.0134], ["C", 0.6663, 0.1657, 0.0142], ["C", 0.8316, 0.5004, 0.0148], ["C", 0.9981, 0.8324, 0.0135], ["C", 0.9968, 0.3351, 0.0125], ["Si", 0.1668, 0.6672, 0.0577], ["Si", 0.3334, 0.9998, 0.058], ["Si", 0.1667, 0.1667, 0.0575], ["Si", 0.3324, 0.4986, 0.0577], ["Si", 0.4993, 0.8331, 0.0582], ["Si", 0.499, 0.3328, 0.0577], ["Si", 0.6661, 0.6666, 0.0579], ["Si", 0.8327, 0.9997, 0.0575], ["Si", 0.667, 0.1664, 0.0578], ["Si", 0.8333, 0.5001, 0.0579], ["Si", 0.9996, 0.8331, 0.0576], ["Si", 0.999, 0.3337, 0.0571], ["C", 0.1667, 0.5, 0.0723], ["C", 0.3333, 0.8333, 0.0723], ["C", 0.1667, 1.0, 0.0723], ["C", 0.3333, 0.3333, 0.0723], ["C", 0.5, 0.6667, 0.0723], ["C", 0.5, 0.1667, 0.0723], ["C", 0.6667, 0.5, 0.0723], ["C", 0.8333, 0.8333, 0.0723], ["C", 0.6667, 1.0, 0.0723], ["C", 0.8333, 0.3333, 0.0723], ["C", 0.0, 0.6667, 0.0723], ["C", 0.0, 0.1667, 0.0723], ["Si", 0.1667, 0.5, 0.1159], ["Si", 0.3333, 0.8333, 0.1159], ["Si", 0.1667, 1.0, 0.1159], ["Si", 0.3333, 0.3333, 0.1159], ["Si", 0.5, 0.6667, 0.1159], ["Si", 0.5, 0.1667, 0.1159], ["Si", 0.6667, 0.5, 0.1159], ["Si", 0.8333, 0.8333, 0.1159], ["Si", 0.6667, 1.0, 0.1159], ["Si", 0.8333, 0.3333, 0.1159], ["Si", 0.0, 0.6667, 0.1159], ["Si", 0.0, 0.1667, 0.1159], ["C", 0.1667, 0.6667, 0.1304], ["C", 0.3333, 0.0, 0.1304], ["C", 0.1667, 0.1667, 0.1304], ["C", 0.3333, 0.5, 0.1304], ["C", 0.5, 0.8333, 0.1304], ["C", 0.5, 0.3333, 0.1304], ["C", 0.6667, 0.6667, 0.1304], ["C", 0.8333, 0.0, 0.1304], ["C", 0.6667, 0.1667, 0.1304], ["C", 0.8333, 0.5, 0.1304], ["C", 0.0, 0.8333, 0.1304], ["C", 0.0, 0.3333, 0.1304], ["Si", 0.1667, 0.6667, 0.1739], ["Si", 0.3333, 0.0, 0.1739], ["Si", 0.1667, 0.1667, 0.1739], ["Si", 0.3333, 0.5, 0.1739], ["Si", 0.5, 0.8333, 0.1739], ["Si", 0.5, 0.3333, 0.1739], ["Si", 0.6667, 0.6667, 0.1739], ["Si", 0.8333, 0.0, 0.1739], ["Si", 0.6667, 0.1667, 0.1739], ["Si", 0.8333, 0.5, 0.1739], ["Si", 0.0, 0.8333, 0.1739], ["Si", 0.0, 0.3333, 0.1739], ["C", 1.0, 0.5, 0.1882], ["C", 0.1667, 0.8333, 0.1882], ["C", 0.0, 0.0, 0.1882], ["C", 0.1667, 0.3333, 0.1882], ["C", 0.3333, 0.6667, 0.1882], ["C", 0.3333, 0.1667, 0.1882], ["C", 0.5, 0.5, 0.1882], ["C", 0.6667, 0.8333, 0.1882], ["C", 0.5, 1.0, 0.1882], ["C", 0.6667, 0.3333, 0.1882], ["C", 0.8333, 0.6667, 0.1882], ["C", 0.8333, 0.1667, 0.1882], ["Si", 1.0, 0.5, 0.2318], ["Si", 0.1667, 0.8333, 0.2318], ["Si", 0.0, 0.0, 0.2318], ["Si", 0.1667, 0.3333, 0.2318], ["Si", 0.3333, 0.6667, 0.2318], ["Si", 0.3333, 0.1667, 0.2318], ["Si", 0.5, 0.5, 0.2318], ["Si", 0.6667, 0.8333, 0.2318], ["Si", 0.5, 1.0, 0.2318], ["Si", 0.6667, 0.3333, 0.2318], ["Si", 0.8333, 0.6667, 0.2318], ["Si", 0.8333, 0.1667, 0.2318], ["C", 0.1667, 0.6667, 0.2464], ["C", 0.3333, 0.0, 0.2464], ["C", 0.1667, 0.1667, 0.2464], ["C", 0.3333, 0.5, 0.2464], ["C", 0.5, 0.8333, 0.2464], ["C", 0.5, 0.3333, 0.2464], ["C", 0.6667, 0.6667, 0.2464], ["C", 0.8333, 0.0, 0.2464], ["C", 0.6667, 0.1667, 0.2464], ["C", 0.8333, 0.5, 0.2464], ["C", 0.0, 0.8333, 0.2464], ["C", 0.0, 0.3333, 0.2464], ["H", 0.1667, 0.6667, 0.271], ["H", 0.3333, 0.0, 0.271], ["H", 0.1667, 0.1667, 0.271], ["H", 0.3333, 0.5, 0.271], ["H", 0.5, 0.8333, 0.271], ["H", 0.5, 0.3333, 0.271], ["H", 0.6667, 0.6667, 0.271], ["H", 0.8333, 0.0, 0.271], ["H", 0.6667, 0.1667, 0.271], ["H", 0.8333, 0.5, 0.271], ["H", 0.0, 0.8333, 0.271], ["H", 0.0, 0.3333, 0.271], ["O", 0.8487, 0.5276, 0.9086], ["O", 0.2993, 0.0007, 0.9083], ["O", 0.5371, 0.3073, 0.9047], ["Be", 0.8263, 0.6814, 0.7599], ["Hf", 0.3817, 0.296, 0.8135], ["Hf", 0.8354, 0.3469, 0.7014], ["O", 0.4183, 0.4041, 0.7259], ["O", 0.8865, 0.2271, 0.7301], ["Hf", 0.9834, 0.4666, 0.8836], ["Be", 0.5284, 0.8845, 0.7619], ["Hf", 0.7851, 0.7937, 0.7031], ["O", 0.1638, 0.2366, 0.8373], ["O", 0.3367, 0.6586, 0.9635], ["O", 0.1665, 0.175, 0.9015], ["O", 0.4916, 0.4866, 0.669], ["O", 0.1955, 0.9705, 0.78], ["O", 0.8218, 0.6563, 0.9616], ["O", 0.3321, 0.6569, 0.6678], ["O", 0.7989, 0.6481, 0.8503], ["Hf", 0.3648, 0.0085, 0.7515], ["Hf", 0.3498, 0.8322, 0.8938], ["O", 0.2973, 0.3544, 0.7779], ["O", 0.9888, 0.5065, 0.6685], ["Be", 0.2531, 0.3012, 0.7439], ["Be", 0.4717, 0.1392, 0.9059], ["Hf", 0.0155, 0.1687, 0.7024], ["O", 0.8581, 0.1938, 0.6706], ["O", 0.633, 0.8217, 0.962], ["O", 0.9738, 0.5211, 0.8383], ["O", 0.813, 0.9843, 0.9094], ["O", 0.6533, 0.6082, 0.9004], ["O", 0.9538, 0.9808, 0.8526], ["Hf", 0.0213, 0.9699, 0.7609], ["Hf", 0.7144, 0.2106, 0.8339], ["Hf", 0.6491, 0.9919, 0.9328], ["O", 0.0768, 0.4263, 0.7854], ["O", 0.1547, 0.1371, 0.732], ["O", 0.529, 0.9598, 0.7324], ["Hf", 0.0417, 0.697, 0.7013], ["Be", 0.4766, 0.7118, 0.9471], ["O", 0.5072, 0.9988, 0.9628], ["O", 0.0001, 0.0071, 0.9616], ["O", 0.1718, 0.855, 0.9614], ["O", 0.1877, 0.821, 0.6678], ["O", 0.6712, 0.3466, 0.7275], ["Hf", 0.4972, 0.3051, 0.6967], ["O", 0.9874, 0.8439, 0.9024], ["O", 0.1427, 0.6763, 0.9034], ["O", 0.7677, 0.3257, 0.8723], ["Hf", 0.1742, 0.5674, 0.8174], ["O", 0.0053, 0.5433, 0.962], ["O", 0.4207, 0.899, 0.7843], ["O", 0.1884, 0.505, 0.8615], ["O", 0.6137, 0.337, 0.827], ["Hf", 0.2316, 0.3527, 0.874], ["O", 0.3426, 0.1896, 0.6662], ["Hf", 0.9268, 0.2386, 0.7772], ["O", 0.6837, 0.6575, 0.739], ["O", 0.8826, 0.1819, 0.8269], ["O", 0.8551, 0.6845, 0.6718], ["O", 0.3301, 0.1487, 0.9619], ["Hf", 0.6453, 0.4748, 0.9372], ["O", 0.5435, 0.0435, 0.9002], ["O", 0.5604, 0.4827, 0.79], ["Hf", 0.4799, 0.5818, 0.7652], ["O", 0.4095, 0.1173, 0.7149], ["O", 0.889, 0.7993, 0.7873], ["O", 0.663, 0.8194, 0.6708], ["Hf", 0.0018, 0.6934, 0.9343], ["Hf", 0.5279, 0.8224, 0.8211], ["O", 0.1486, 0.7229, 0.8], ["O", 0.3809, 0.6168, 0.805], ["O", 0.166, 0.3673, 0.7239], ["O", 0.4507, 0.1896, 0.7807], ["Hf", 0.6506, 0.4499, 0.8681], ["O", 0.9651, 0.5191, 0.7244], ["O", 0.4349, 0.412, 0.8556], ["O", 0.8409, 0.5568, 0.7782], ["O", 0.7462, 0.2484, 0.7866], ["O", 0.8253, 0.1475, 0.9597], ["O", 0.2363, 0.8137, 0.7247], ["O", 0.5437, 0.0206, 0.8327], ["O", 0.6021, 0.8109, 0.7779], ["Hf", 0.1315, 0.0028, 0.8735], ["O", 0.3161, 0.1046, 0.8416], ["O", 0.5067, 0.5044, 0.9621], ["O", 0.4823, 0.7818, 0.9147], ["O", 0.4155, 0.6641, 0.725], ["Be", 0.9874, 0.1125, 0.8285], ["O", 0.9882, 0.0048, 0.6706], ["Hf", 0.0095, 0.1603, 0.9332], ["Hf", 0.2987, 0.9299, 0.8191], ["Hf", 0.7889, 0.8116, 0.8814], ["O", 0.0281, 0.3181, 0.9002], ["O", 0.6699, 0.3389, 0.9634], ["Hf", 0.6589, 0.3706, 0.7737], ["O", 0.1126, 0.8414, 0.8453], ["O", 0.5031, 0.9886, 0.6675], ["O", 0.9925, 0.097, 0.7896], ["O", 0.3386, 0.7869, 0.8482], ["O", 0.1435, 0.3127, 0.9616], ["O", 0.9534, 0.7825, 0.7296], ["O", 0.6711, 0.3351, 0.6684], ["Be", 0.2673, 0.008, 0.945], ["Hf", 0.4029, 0.8362, 0.6984], ["O", 0.1647, 0.3287, 0.6675], ["Hf", 0.9469, 0.6856, 0.8171], ["Hf", 0.3274, 0.492, 0.6959], ["O", 0.6438, 0.8101, 0.8526], ["O", 0.8742, 0.9764, 0.7267]]}, "definitions": "The barrier for holes is the channel's valence edge less the insulator's, and that for electrons is the insulator's conduction edge less the channel's. By our own rule, the glass's valence edge passes over one filled level for every 20 anions, which in oxides usually puts it 0.2 to 0.7 eV under the highest, and with nitrogen can put it further. Its conduction edge passes over up to as many empty levels that are spread over fewer than ten atoms.", "notes_on_the_results": {"known_limit": "Against 12 measured cases on GaN and SiC, ten of this method's conduction edges were within about 0.8 eV, as often high as low. MgO's was about 3 eV too low, and that of an oxide of Al and Ti 1.5 eV too high. So a change in the barrier for electrons between insulators was no better than predicting none. "}, "run_times": ["r²SCAN and HSE06 on the channel's crystal (8 atoms): 8 s on 16 vCPUs (Intel Xeon).", "melt, quench and vibrations of the glass with PET-MAD, 6 runs (98 atoms): 2,570 to 3,251 s each on 4 vCPUs (AMD EPYC).", "r²SCAN relaxation of the glass in the DFT code, 6 runs (98 atoms): 114 to 414 s each on 16 vCPUs (AMD EPYC, Intel Xeon).", "levels of the glass in the DFT code, once with HSE06 and twice with dielectric-dependent PBE0, 6 runs (98 atoms): 385 to 1,327 s each on 16 vCPUs (AMD EPYC, Intel Xeon).", "melt and quench of the insulator on the channel with PET-MAD, 10 runs (278 atoms): 1,221 to 2,126 s each on 16 vCPUs (AMD EPYC).", "r²SCAN relaxation of the stack in the DFT code, 10 runs (374 atoms): 229 to 441 s each on 16 vCPUs (AMD EPYC, Intel Xeon)."]}